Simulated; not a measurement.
{"formula": "Ga2Se2S", "space_group": "Cc", "property": "band gap under pressure", "method": {"name": "r²SCAN, from cells of slightly less and more volume with the shape and atoms relaxed, at 0 K", "program": "dft", "known_error": "In our tests of r²SCAN on nine mostly stiff crystals without moments, the gap's dE/d ln V was on average 1.0 eV from the measured one and its dE/dP 7 meV per GPa, though a soft crystal's error per GPa can be many times that."}, "notes": ["The remaining notes are on the crystal's structure and ground state.", "The gap in r²SCAN is typically 20 to 30% too narrow, by our tests."], "values": {"gap_slope_with_pressure_meV_per_GPa": 53.1, "gap_slope_with_log_volume_eV": -1.86, "least_direct_gap_slope_with_log_volume_eV": -1.86, "hydrostatic_bulk_modulus_GPa": 35.0}, "structure": {"cell": {"a": 11.644, "b": 6.607, "c": 7.24, "beta": 120.56}, "sites": [["Ga", "4a", 0, 0.0718, 0], ["Ga", "4a", 0.1558, 0.4101, 0.482], ["Se", "4a", 0.2063, 0.0881, 0.6332], ["Se", "4a", 0.3614, 0.3937, 0.1094], ["S", "4a", 0.0328, 0.4127, 0.107]], "relaxed_in": "r²SCAN", "starting_structure": "a calculated one from the Open Quantum Materials Database"}, "ground_state": {"method": "r²SCAN", "program": "dft", "energy_above_hull_meV_per_atom": 15, "band_gap_eV": 1.5, "magnetic_order": "none"}, "notes_on_the_results": {"notes": ["With 2% less and more volume (steps of 0.02 in ln V), and the shape and atoms relaxed, the pressure changes by +0.74 and −0.66 GPa, which is a bulk modulus of 35.0 GPa. Each 1% of volume changes a by 0.49%, b by 0.31% and c by 0.22%, and the angles too.", "The r²SCAN gap changes by +38 meV when squeezed and by −36 meV when stretched, so dE/d ln V is −1.86 eV and dE/dP is 53.1 meV per GPa.", "The gap stays direct, so the least direct gap has nearly the same slope.", "The remaining notes are on the crystal's structure and ground state.", "Another structure of this formula, one from OQMD in space group Cc too but with its atoms arranged differently, lies 11 meV per atom below the crystal."]}, "run_times": {"this_property": ["r²SCAN relaxation in a fixed cell, 7 runs (10 atoms, 180 k-points): from 11 s (3 steps) to 46 s (5 steps) on 16 vCPUs (AMD EPYC), summing to 3.1 min.", "r²SCAN single point with band energies, 3 runs (10 atoms, 48 k-points, bands at 59 k-points): 21 to 23 s each on 4 vCPUs (AMD EPYC), summing to 67 s.", "Together these used 54 vCPU-minutes."]}}